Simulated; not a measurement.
{"formula": "La3PdO6", "space_group": "R-3", "property": "magnetic ground state among collinear orders", "method": {"name": "r²SCAN", "program": "dft", "known_error": "On insulators without a U in our tests, it told rightly whether a magnet has a net moment or is an antiferromagnet in 124 of 135, missed measured ordered moments by 0.4 μB on average, and gave an order to 9 of 22 that really have none. Its competing phases and elements may have used any of our builds. Put on one zero, their energies agreed within 0.13 meV per atom in nine of ten, but about one magnetic run in fifty ended in another state."}, "notes": ["The moments are spins alone, and a site's is that within a sphere whose radius is about 0.4 of its atom's shortest bond.", "A label such as Pd1 counts that element's sites, in the structure's order."], "caution": "Some of these results are doubtful; see the notes after them.", "structure": {"cell": {"a": 10.323, "c": 10.087}, "sites": [["La", "18f", 0.0501, 0.2682, 0.168], ["Pd", "3a", 0, 0, 0], ["Pd", "3b", 0, 0, 0.5], ["O", "18f", 0.0341, 0.2124, 0.9039], ["O", "18f", 0.0437, 0.1917, 0.3971]], "relaxed_in": "r²SCAN", "starting_structure": "a calculated one from the Alexandria database"}, "values": {"magnetic_order": "antiferromagnetic", "kind_of_order_is_decided_in_this_method": true, "net_moment_μB_per_formula_unit": 0.0, "site_moments_μB": {"Pd1": [1.11, -1.11], "O1": [0.13, -0.13]}, "list_of_orders": [{"order": "the ground state's order (spins opposed in all of the Pd1–Pd1 pairs at 6.84 Å)", "energy_meV_per_magnetic_atom": -0.7}, {"order": "spins opposed in 2/3 of the Pd1–Pd1 pairs at 6.84 Å", "energy_meV_per_magnetic_atom": -0.5}, {"order": "spins opposed in 1/3 of the Pd1–Pd1 pairs at 6.84 Å", "energy_meV_per_magnetic_atom": -0.3}, {"order": "parallel spins", "energy_meV_per_magnetic_atom": 0}]}, "ground_state": {"method": "r²SCAN", "program": "dft", "energy_above_hull_meV_per_atom": 93}, "notes_on_the_results": {"notes": ["By their coarse meshes of k-points, the list's energies can be several meV off.", "The lowest orders that were compared lie within 1 meV per magnetic atom of each other, so in this method the crystal would order only below about 10 K, if at all, unless other pairs of spins couple more strongly.", "Spins are opposed in all of the Pd1–Pd1 pairs at 6.84 Å and in none at 8.99 Å. The spins form alternating (001) layers, 3.4 Å apart. With its spins parallel, the net moment is 1.00 μB per formula unit, which counts the spin outside the spheres too.", "This is the lowest state found from five collinear starts. The list's distances and energies, per magnetic atom, are from rougher runs with fewer k-points, on the structure relaxed from parallel spins. With the full k-points, and relaxed only where that promised a gain, this state lies 0.7 meV per magnetic atom below parallel spins. Relaxing this order promised next to no gain, so its structure is the one to which the parallel start relaxed. The list leaves out the state without moments, which lies at +686. The atoms that count as magnetic here are half of the Pd.", "Without a U, the gap in r²SCAN of a compound with moments on an open d shell can be several times too narrow."]}}